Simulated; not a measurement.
{"formula": "YCu8In3", "space_group": "R3m", "property": "relaxed structure and formation energy", "method": {"name": "r²SCAN", "program": "dft", "known_error": "On alloys and other crystals with few anions or none in our tests, it missed measured formation enthalpies by 0.05 eV per atom and volumes by 1.5% on average. Its competing phases and elements may have used any of our builds. Put on one zero, their energies agreed within 0.13 meV per atom in nine of ten, but about one magnetic run in fifty ended in another state."}, "notes": ["A learned potential took the relaxation's first steps, and DFT finished it. No distortion of lower symmetry was looked for, except any that an order of spins or orbitals brings, so the crystal may be unstable against one.", "The hull is built from a list of measured and predicted phases of these elements, in the same method. Most of those were relaxed by a learned potential and then loosely by DFT, which in a few left the potential's cell as it was.", "In our tests the cohesive energies of 22 transition metals missed by 0.4 eV per atom on average, and a compound carries its elements' errors in proportion.", "The states at the Fermi level are averaged over about 0.1 eV.", "A label such as Cu1 counts that element's sites, in the structure's order.", "The formation energy is relative to hcp Y (ferromagnetic in r²SCAN, unlike the real metal; the moments lower that metal by about 40 meV per Y atom), fcc Cu and tetragonal In.", "Our list of phases has no other structure of this formula, so none was compared."], "structure": {"cell": {"a": 5.024, "c": 24.829}, "sites": [["Y", "3a", 0, 0, 0], ["Cu", "3a", 0, 0, 0.1872], ["Cu", "3a", 0, 0, 0.6879], ["Cu", "9b", 0.1657, 0.8343, 0.772], ["Cu", "9b", 0.1675, 0.8325, 0.269], ["In", "3a", 0, 0, 0.3779], ["In", "3a", 0, 0, 0.4997], ["In", "3a", 0, 0, 0.8738]], "relaxed_in": "r²SCAN", "before_relaxation": {"source": "a calculated one from the Alexandria database", "space_group": "R3m", "cell": {"a": 5.075, "c": 25.259}, "sites": [["Y", "3a", 0, 0, 0], ["Cu", "3a", 0, 0, 0.1872], ["Cu", "3a", 0, 0, 0.688], ["Cu", "9b", 0.1657, 0.8343, 0.7719], ["Cu", "9b", 0.1672, 0.8328, 0.2693], ["In", "3a", 0, 0, 0.3768], ["In", "3a", 0, 0, 0.4996], ["In", "3a", 0, 0, 0.8751]]}}, "values": {"formation_energy_eV_per_atom": -0.164, "energy_above_hull_meV_per_atom": 12, "cohesive_energy_eV_per_atom": 3.7, "band_gap_eV": 0.0, "states_at_fermi_level_per_eV_per_atom": 0.19, "unenhanced_sommerfeld_coefficient_mJ_per_K2_per_mol_of_atoms": 0.44, "density_g_per_cm3": 8.64, "volume_Å3_per_atom": 15.08, "magnetic_order": "none", "dimensions_of_bonding": 3, "is_polar": true, "nearest_neighbours_Å": {"Cu–Cu": 2.5, "Cu–In": 2.91, "Y–Cu": 2.95}, "neighbours": {"Y": "12 Cu (3 at 2.95, 6 at 2.98 and 3 at 3.00 Å) and 4 In (3 at 3.10 and 1 at 3.13 Å)", "Cu1": "6 Cu at 2.50 Å and 6 In (3 at 2.94 and 3 at 2.95 Å) [icosahedron]", "Cu2": "6 Cu (3 at 2.54 and 3 at 2.57 Å), 3 Y at 2.95 Å and 3 In at 2.96 Å [icosahedron]", "Cu3": "6 Cu (3 at 2.50, 2 at 2.53 and 1 at 2.54 Å), 5 In (1 at 2.91 and 4 at 2.93 Å) and 1 Y at 3.00 Å [icosahedron]", "Cu4": "6 Cu (3 at 2.50, 2 at 2.53 and 1 at 2.57 Å), 4 In (1 at 2.93, 2 at 2.94 and 1 at 3.07 Å) and 2 Y at 2.98 Å [icosahedron]", "In1": "12 Cu (6 at 2.93, 3 at 2.96 and 3 at 3.07 Å), 1 In at 3.02 Å and 3 Y at 3.10 Å", "In2": "12 Cu (9 at 2.93 and 3 at 2.95 Å) and 4 In (1 at 3.02 and 3 at 3.07 Å)", "In3": "12 Cu (3 at 2.91 and 9 at 2.94 Å), 3 In at 3.07 Å and 1 Y at 3.13 Å"}, "lowest_mixture_of_other_formulas": [{"formula": "Cu", "share_of_atoms": 0.667}, {"formula": "YIn3", "space_group": "Pm-3m", "share_of_atoms": 0.333, "formation_energy_eV_per_atom": -0.528, "structure_is_from": "the Materials Project"}], "energy_above_that_mixture_meV_per_atom": 12}, "notes_on_the_results": {"notes": ["The relaxed crystal is itself among the listed phases, one from Alexandria.", "No lower state came from starting with parallel spins."]}, "run_times": {"relaxation_and_ground_state": ["The learned potential PET-MAD, first guess at the structure, which DFT may not use (12 atoms): 15 s on 4 vCPUs (AMD EPYC).", "r²SCAN single point, 5 runs (12 atoms): from 16 s (196 k-points, light settings) to 30 s (196 k-points, spin-polarised, light settings) on 4 vCPUs (AMD EPYC), summing to 1.9 min.", "r²SCAN relaxation (12 atoms, 256 k-points, 4 steps): 13 s on 16 vCPUs (AMD EPYC).", "r²SCAN single point with band energies (12 atoms, 256 k-points, bands at 150 k-points): 20 s on 16 vCPUs (AMD EPYC).", "Together these used 18 vCPU-minutes."]}}